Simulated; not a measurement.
{"formula": "YS", "space_group": "Fm-3m", "property": "relaxed structure and ground state", "method": {"name": "r²SCAN+D3", "program": "dft", "in_general": "The crystal is relaxed with density functional theory in a plane-wave PAW code, using r²SCAN+D3, with spin. That is r²SCAN, a meta-GGA functional, with the D3(BJ) correction for dispersion forces. DFT starts from a learned potential's guess (PET-MAD or PET-OMat) where that lies near the starting structure, and from the starting structure too where the guess goes far. A few collinear magnetic orders are tried wherever a moment survives, and the relaxation keeps the starting symmetry unless such an order lowers it. All this is at 0 K, for perfectly ordered crystals, without zero-point energy, spin–orbit coupling or a Hubbard U. D3 adds an attraction between pairs of atoms, whose strength goes by their elements and their numbers of neighbours. It is used with Becke–Johnson damping and without its three-body term. D4 has one, but its pair terms differ too, since they depend on charges and have other fitted numbers. In the binding between layers, chains or molecules, that difference outweighed the triples in about half of 38 crystals that we compared. For some elements the pairs' strength can change abruptly with the number of neighbours, which put steps of up to 75 meV per atom in the energies of their measured crystals as we scaled the cells. Such steps turned up with Cr, Mn, Fe, Co, Ni, Ge, Mo, Tc, Ru, Pd, In, Sn, W, Re, Tl and Pb, though seldom with some of them."}, "structure": {"cell": {"a": 5.498}, "sites": [["Y", "4a", 0, 0, 0], ["S", "4b", 0.5, 0.5, 0.5]], "relaxed_in": "r²SCAN+D3", "starting_structure": "a measured one from the Crystallography Open Database", "before_relaxation": {"space_group": "Fm-3m", "cell": {"a": 5.487}, "sites": [["Y", "4a", 0, 0, 0], ["S", "4b", 0.5, 0.5, 0.5]]}}, "values": {"volume_Å3_per_atom": 20.78, "density_g_per_cm3": 4.83, "formation_energy_eV_per_atom": -2.324, "band_gap_eV": 0.0, "magnetic_order": "none"}, "measured": ["Measured at an unlisted temperature: a = 5.487 Å (High Temperature Science 2, 398, 1970; COD 1539528). The relaxed volume is 0.6% larger."], "notes_on_the_results": {"notes": ["Relaxed YS: space group Fm-3m, 2 atoms in the primitive cell, 20.78 Å³ per atom, 4.83 g/cm³", "Neighbours: Y has 6 S at 2.75 Å [YS₆ octahedron]. S has 6 Y at 2.75 Å. The shortest Y–Y distance is 3.89 Å.", "Formation energy: −2.324 eV per atom, from hcp Y (space group P6_3/mmc, ferromagnetic in r²SCAN+D3, unlike the real metal; the moments lower it by about 40 meV per atom) and orthorhombic S₈ (space group Fddd).", "Magnetism: no moments. No lower state came from starting with parallel spins.", "Band gap (r²SCAN+D3): none, so it is a metal. The density of states at the Fermi level, averaged over about 0.1 eV, is 0.44 per eV per atom."]}, "run_times": {"this_calculation": ["r²SCAN+D3 single point, 4 runs (2 atoms): from 2 s (11×11×11 k-mesh, light settings) to 5 s (11×11×11 k-mesh, spin-polarised, light settings) on 4 vCPUs, summing to 13 s.", "r²SCAN+D3 relaxation, 2 runs (2 atoms): 7 s (13×13×13 k-mesh, 5 steps) and 12 s (17×17×17 k-mesh, 4 steps) on 4 vCPUs.", "r²SCAN+D3 single point with band energies (2 atoms, 1,024 k-points, bands at 177 k-points): 3 s on 4 vCPUs (AMD EPYC).", "s-dftd3, D3 dispersion energies at several volumes (2 atoms): 1 s on 4 vCPUs (AMD EPYC).", "Together these used 2.4 vCPU-minutes."]}}